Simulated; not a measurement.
{"formula": "CoNi5", "space_group": "P4/mmm", "property": "magnetic moments under pressure", "method": {"name": "r²SCAN, from cells of slightly less and more volume with the shape and atoms relaxed, at 0 K", "program": "dft", "known_error": "In our tests of r²SCAN on three strongly magnetic metals, the net moment's fall with pressure was within 12% of the measured one in two of them, but three times too small in YFe₂, and in 29 crystals whose d ln m/d ln V was 1 or more, another meta-GGA found no magnetic order in half, and typically differed by a factor of two in the rest."}, "notes": ["The remaining notes are on the crystal's structure and ground state.", "r²SCAN puts the magnetic metals Cr, Fe and Co too low in energy beside many of their compounds, so one that has been made can seem unstable, most of all where that element is among its competing phases.", "r²SCAN can give a metal moments that are too large, or that the real one lacks, and can choose the wrong order."], "values": {"log_moment_slope_with_log_volume": 0.53, "hydrostatic_bulk_modulus_GPa": 223}, "structure": {"cell": {"a": 2.45, "c": 10.532}, "sites": [["Co", "1a", 0, 0, 0], ["Ni", "1d", 0.5, 0.5, 0.5], ["Ni", "2g", 0, 0, 0.3349], ["Ni", "2h", 0.5, 0.5, 0.1672]], "relaxed_in": "r²SCAN", "starting_structure": "a calculated one from the Alexandria database"}, "ground_state": {"method": "r²SCAN", "program": "dft", "energy_above_hull_meV_per_atom": 7, "magnetic_order": "ferromagnetic"}, "notes_on_the_results": {"notes": ["With 2% less and more volume (steps of 0.02 in ln V), and the shape and atoms relaxed, in the same magnetic order, the pressure changes by +4.67 and −4.24 GPa, which is a bulk modulus of 223 GPa. Each 1% of volume changes a by 0.33% and c by 0.34%.", "The integral of the spin density's size, which is 1.11 μB per atom, changes by −1.08% when squeezed and by +1.04% when stretched, so d ln m/d ln V is 0.53. The net moment changes by −0.042 and +0.039 μB per formula unit."]}, "run_times": {"this_property": ["r²SCAN relaxation in a fixed cell, 7 runs (6 atoms, 1,350 k-points, spin-polarised): from 10 s (1 step) to 18 s (3 steps) on 16 vCPUs (AMD EPYC), summing to 1.7 min."]}}